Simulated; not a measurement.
{"formula": "Na3Rh(NO2)6", "space_group": "R-3m", "property": "infrared spectrum", "method": {"name": "r²SCAN, from the harmonic vibrations at Γ and the Born charges", "program": "dft", "known_error": "In our tests of r²SCAN on 200 measured infrared and Raman lines of 41 crystals, half of the frequencies were within 1.6% and nine in ten within 7%, soft ones worst, but no intensity was compared with a measurement."}, "notes": ["By symmetry, the optical modes are 7A1g + 10Eg, seen in Raman spectra alone; 8A2u + 11Eu, seen in infrared spectra alone; and 3A1u + 3A2g, seen in neither.", "Only a few kinds of bond are examined in naming a mode's motion, so it may also stretch others.", "The lines are at their harmonic, transverse frequencies. Stability away from Γ wasn't calculated. Intensities are areas, averaged over directions and for a mole of the formula as it's written. A relative one has the largest as 100, and is null where symmetry forbids the line. Brackets give the direction of the field that is absorbed. Only the main shares of the kinetic energy are given.", "The remaining notes are on the crystal's structure and ground state.", "In our tests on compounds of Rh, Ir, Pd, Pt or Au with oxygen or a halogen, the gap in r²SCAN was typically 30 to 50% narrower than HSE06's, which may itself be too wide."], "caution": "Some of these results are doubtful; see the notes after them.", "structure": {"cell": {"a": 7.945, "c": 14.718}, "sites": [["Na", "3a", 0, 0, 0], ["Na", "6c", 0, 0, 0.2328], ["Rh", "3b", 0, 0, 0.5], ["N", "18h", 0.1259, 0.8741, 0.5773], ["O", "18h", 0.1244, 0.8756, 0.6607], ["O", "18h", 0.1283, 0.8717, 0.1291]], "relaxed_in": "r²SCAN", "starting_structure": "a measured one from the Crystallography Open Database"}, "values": {"infrared_active_lines": 19, "strongest_line_cm-1": 1462, "its_intensity_km_per_mol": 3652, "total_intensity_km_per_mol": 8959, "highest_polar_longitudinal_frequency_cm-1": 1538, "lines": [{"frequency_cm-1": 26, "symmetry": "A2g", "relative_intensity": null, "raman_active": false, "kinetic_energy": "O 83%, N 17%", "motion": "shifts NO₂ groups"}, {"frequency_cm-1": 66, "symmetry": "Eg", "relative_intensity": null, "raman_active": true, "kinetic_energy": "O 51%, Na 35%", "motion": "shifts NO₂ groups"}, {"frequency_cm-1": 70, "symmetry": "A2g", "relative_intensity": null, "raman_active": false, "kinetic_energy": "O 96%", "motion": "turns NO₂ groups"}, {"frequency_cm-1": 74, "symmetry": "Eu (⊥ c)", "relative_intensity": 0, "raman_active": false, "kinetic_energy": "O 57%, Na 37%"}, {"frequency_cm-1": 126, "symmetry": "Eu (⊥ c)", "relative_intensity": 5, "raman_active": false, "kinetic_energy": "Na 71%, O 24%"}, {"frequency_cm-1": 129, "symmetry": "A1g", "relative_intensity": null, "raman_active": true, "kinetic_energy": "O 54%, Na 33%", "motion": "shifts NO₂ groups"}, {"frequency_cm-1": 147, "symmetry": "Eu (⊥ c)", "relative_intensity": 5, "raman_active": false, "kinetic_energy": "O 70%, Na 26%"}, {"frequency_cm-1": 157, "symmetry": "A2u (∥ c)", "relative_intensity": 3, "raman_active": false, "kinetic_energy": "Na 58%, O 24%"}, {"frequency_cm-1": 158, "symmetry": "A1u", "relative_intensity": null, "raman_active": false, "kinetic_energy": "O 99%", "motion": "turns NO₂ groups"}, {"frequency_cm-1": 166, "symmetry": "Eg", "relative_intensity": null, "raman_active": true, "kinetic_energy": "O 86%"}, {"frequency_cm-1": 171, "symmetry": "A2u (∥ c)", "relative_intensity": 0, "raman_active": false, "kinetic_energy": "Na 61%, O 31%"}, {"frequency_cm-1": 172, "symmetry": "Eu (⊥ c)", "relative_intensity": 2, "raman_active": false, "kinetic_energy": "O 72%, Rh 21%", "motion": "shifts NO₂ groups"}, {"frequency_cm-1": 181, "symmetry": "A1u", "relative_intensity": null, "raman_active": false, "kinetic_energy": "O 86%", "motion": "shifts NO₂ groups"}, {"frequency_cm-1": 182, "symmetry": "Eg", "relative_intensity": null, "raman_active": true, "kinetic_energy": "O 88%"}, {"frequency_cm-1": 214, "symmetry": "Eg", "relative_intensity": null, "raman_active": true, "kinetic_energy": "Na 49%, O 46%"}, {"frequency_cm-1": 223, "symmetry": "Eu (⊥ c)", "relative_intensity": 3, "raman_active": false, "kinetic_energy": "Na 48%, O 43%"}, {"frequency_cm-1": 236, "symmetry": "A2u (∥ c)", "relative_intensity": 6, "raman_active": false, "kinetic_energy": "O 59%, Na 24%"}, {"frequency_cm-1": 256, "symmetry": "A1g", "relative_intensity": null, "raman_active": true, "kinetic_energy": "Na 52%, O 45%"}, {"frequency_cm-1": 257, "symmetry": "Eg", "relative_intensity": null, "raman_active": true, "kinetic_energy": "O 78%, N 20%", "motion": "shifts NO₂ groups"}, {"frequency_cm-1": 264, "symmetry": "Eu (⊥ c)", "relative_intensity": 5, "raman_active": false, "kinetic_energy": "O 59%, Rh 22%, N 19%", "motion": "shifts NO₂ groups"}, {"frequency_cm-1": 276, "symmetry": "Eg", "relative_intensity": null, "raman_active": true, "kinetic_energy": "O 70%, N 24%"}, {"frequency_cm-1": 285, "symmetry": "A2u (∥ c)", "relative_intensity": 0, "raman_active": false, "kinetic_energy": "Na 41%, O 39%"}, {"frequency_cm-1": 306, "symmetry": "A1g", "relative_intensity": null, "raman_active": true, "kinetic_energy": "O 80%, N 20%", "motion": "shifts NO₂ groups"}, {"frequency_cm-1": 317, "symmetry": "A1g", "relative_intensity": null, "raman_active": true, "kinetic_energy": "O 61%, N 24%", "motion": "shifts NO₂ groups"}, {"frequency_cm-1": 361, "symmetry": "Eu (⊥ c)", "relative_intensity": 4, "raman_active": false, "kinetic_energy": "O 62%, N 20%, Rh 17%"}, {"frequency_cm-1": 428, "symmetry": "A2u (∥ c)", "relative_intensity": 1, "raman_active": false, "kinetic_energy": "O 45%, Rh 41%"}, {"frequency_cm-1": 491, "symmetry": "A2g", "relative_intensity": null, "raman_active": false, "kinetic_energy": "N 79%, O 21%", "motion": "turns NO₂ groups"}, {"frequency_cm-1": 544, "symmetry": "Eg", "relative_intensity": null, "raman_active": true, "kinetic_energy": "N 81%, O 19%", "motion": "turns NO₂ groups"}, {"frequency_cm-1": 618, "symmetry": "A1u", "relative_intensity": null, "raman_active": false, "kinetic_energy": "N 86%", "motion": "turns NO₂ groups"}, {"frequency_cm-1": 640, "symmetry": "Eu (⊥ c)", "relative_intensity": 2, "raman_active": false, "kinetic_energy": "N 81%", "motion": "turns NO₂ groups"}, {"frequency_cm-1": 850, "symmetry": "Eg", "relative_intensity": null, "raman_active": true, "kinetic_energy": "O 71%, N 29%", "motion": "bends NO₂ groups"}, {"frequency_cm-1": 858, "symmetry": "A2u (∥ c)", "relative_intensity": 4, "raman_active": false, "kinetic_energy": "O 72%, N 27%", "motion": "bends NO₂ groups"}, {"frequency_cm-1": 862, "symmetry": "Eu (⊥ c)", "relative_intensity": 6, "raman_active": false, "kinetic_energy": "O 73%, N 26%", "motion": "bends NO₂ groups"}, {"frequency_cm-1": 876, "symmetry": "A1g", "relative_intensity": null, "raman_active": true, "kinetic_energy": "O 77%, N 23%", "motion": "bends NO₂ groups"}, {"frequency_cm-1": 1346, "symmetry": "Eg", "relative_intensity": null, "raman_active": true, "kinetic_energy": "O 53%, N 47%", "motion": "stretches N–O symmetrically"}, {"frequency_cm-1": 1359, "symmetry": "A2u (∥ c)", "relative_intensity": 11, "raman_active": false, "kinetic_energy": "O 51%, N 49%", "motion": "stretches N–O symmetrically"}, {"frequency_cm-1": 1363, "symmetry": "Eu (⊥ c)", "relative_intensity": 74, "raman_active": false, "kinetic_energy": "N 50%, O 50%", "motion": "stretches N–O symmetrically"}, {"frequency_cm-1": 1428, "symmetry": "A1g", "relative_intensity": null, "raman_active": true, "kinetic_energy": "N 53%, O 47%", "motion": "stretches N–O"}, {"frequency_cm-1": 1440, "symmetry": "Eg", "relative_intensity": null, "raman_active": true, "kinetic_energy": "N 63%, O 37%", "motion": "stretches N–O antisymmetrically"}, {"frequency_cm-1": 1453, "symmetry": "Eu (⊥ c)", "relative_intensity": 15, "raman_active": false, "kinetic_energy": "N 65%, O 35%", "motion": "stretches N–O antisymmetrically"}, {"frequency_cm-1": 1462, "symmetry": "A2u (∥ c)", "relative_intensity": 100, "raman_active": false, "kinetic_energy": "N 65%, O 35%", "motion": "stretches N–O antisymmetrically"}, {"frequency_cm-1": 1496, "symmetry": "A1g", "relative_intensity": null, "raman_active": true, "kinetic_energy": "N 64%, O 36%", "motion": "stretches N–O antisymmetrically"}]}, "ground_state": {"method": "r²SCAN", "program": "dft", "energy_above_hull_meV_per_atom": 65, "magnetic_order": "none"}, "notes_on_the_results": {"notes": ["The Born charges, as means over directions and each element's atoms, are 1.29 for Na, 0.72 for Rh, 1.58 for N and −1.17 for O. A line's dipole needn't follow from the mean Born charges, since their principal values run from 0.98 to 1.50 for Na, from 0.23 to 0.97 for Rh, from 0.34 to 2.48 for N and from −2.18 to −0.42 for O.", "The lowest vibration at Γ, at 26 cm⁻¹, is too near zero to tell whether the crystal would distort."]}, "run_times": {"this_property": ["r²SCAN DFPT Γ-point phonons, permittivity and Born charges with their ground state (22 atoms, 50 k-points, further k-points of its own for the field's response): 32 s on 16 vCPUs (AMD EPYC)."]}}